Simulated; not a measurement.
{"formula": "BiFeO3", "space_group": "Pm", "property": "magnetic ordering temperature, exchange couplings and magnons", "method": {"name": "r²SCAN linear response, with a classical Monte Carlo", "program": "The DFT code and UppASD 6.0.2", "known_error": "On insulators it came within a fifth of the measured ordering temperature for 10 of 16 in our first test, but within a quarter for only 3 of 11 in a second, where it gave 0.5 to 5 times the measured one."}, "notes": ["The spins are turned slightly, with all the electrons free to relax, and the energy is mapped on E = −Σ J e·e over pairs of unit vectors, so a positive J favours parallel spins.", "The magnons are from linear spin-wave theory without anisotropy.", "The response is on a k-mesh of 196 points, with 112 empty bands and a smearing of 0.05 eV.", "The response leaves out the U with which the crystal was relaxed.", "The Curie–Weiss temperature is much rougher than an ordering temperature, and can have the wrong sign where couplings compete.", "A coupling's neighbours are the number of such pairs that an atom of its first site has, on average.", "With the same couplings, quantum spins S would have mean-field and Curie–Weiss temperatures (S + 1)/S times as large as these classical ones.", "For Cr, Mn, Fe and Ni, r²SCAN's couplings are about 1.1 to 1.7 times too strong (judging by Alaei et al., arXiv:2504.15764). Classical spins order too low, which partly hides that in the temperature.", "An element's sites are numbered as they come in the structure.", "The values leave out spin–orbit coupling.", "The remaining notes are on the crystal's structure and ground state.", "In our tests on oxides, the gap in r²SCAN with a U missed measured ones by 0.5 eV on average, and was about as often too wide as too narrow.", "With spin–orbit coupling a gap in r²SCAN+U is usually too narrow, so it needn't be nearer the real one than the gap without.", "r²SCAN+U can choose the wrong magnetic order, or give one to a crystal that really has none."], "values": {"neel_temperature_K": 427, "mean_field_temperature_K": 720, "curie_weiss_temperature_K": -818, "model_keeps_the_order": true, "magnon_bandwidth_meV": 79, "fastest_magnon_speed_km_per_s": 32, "slowest_magnon_speed_km_per_s": 12, "mean_spins_with_what_they_induce_μB": {"Fe": 4.77}, "chief_couplings": [{"pair": "Fe–Fe", "distance_Å": 3.69, "neighbours": 2, "spins": "opposed", "J_meV": -46.9}, {"pair": "Fe–Fe", "distance_Å": 3.84, "neighbours": 2, "spins": "opposed", "J_meV": -46.1}, {"pair": "Fe–Fe", "distance_Å": 4.8, "neighbours": 2, "spins": "parallel", "J_meV": -1.8}, {"pair": "Fe–Fe", "distance_Å": 5.32, "neighbours": 4, "spins": "parallel", "J_meV": -2.0}, {"pair": "Fe–Fe", "distance_Å": 5.94, "neighbours": 2, "spins": "opposed", "J_meV": -2.7}, {"pair": "Fe–Fe", "distance_Å": 6.06, "neighbours": 4, "spins": "opposed", "J_meV": -1.7}]}, "measured": ["Measured on BiFeO3 (R3c): Néel temperature 643 K (bulk form).", "Measured on BiFeO3 (R3c): Néel temperature 370 °C (G-type).", "Measured on BiFeO3 (rhombohedrally distorted perovskite, R3c): Néel temperature 370 °C.", "Measured on FeBiO3 (R3c): highest magnon energy 72.5 meV (at 5 K, by inelastic neutron scattering, on co-aligned single crystals)."], "structure": {"cell": {"a": 3.835, "b": 3.688, "c": 4.805, "beta": 93.86}, "sites": [["Bi", "1a", 0, 0, 0], ["Fe", "1b", 0.4257, 0.5, 0.5738], ["O", "1a", 0.4217, 0, 0.7187], ["O", "1b", 0.3695, 0.5, 0.1885], ["O", "1b", 0.9283, 0.5, 0.7025]], "relaxed_in": "r²SCAN+U (U = 2.5 eV on Fe)", "starting_structure": "a calculated one from the Alexandria database"}, "ground_state": {"method": "r²SCAN+U", "program": "dft", "energy_above_hull_meV_per_atom": 9, "magnetic_order": "antiferromagnetic"}, "notes_on_the_results": {"notes": ["In this calculation it is an insulator. The moment on O2 (0.22 μB) counts as induced, and not as a spin.", "All of one atom's couplings add up to: Fe +186 meV. In such a sum each counts as positive where it favours this order. The model fades them out between 7 and 14 Å, and each sum is of the faded ones, though the chief couplings are given whole. In the model, parallel spins lie 199 meV per spin above this order, with the structure held.", "In the model this order is stable against every small turn, so no spiral, canting or other order lies lower.", "The remaining notes are on the crystal's structure and ground state.", "Another structure of this formula, a measured one (COD 2102909) in space group R3c, lies 5 meV per atom below the crystal."]}, "run_times": {"this_property": ["r²SCAN single point (10 atoms, 108 k-points, spin-polarised, light settings): 18 s on 4 vCPUs (Intel Xeon).", "r²SCAN single point with exchange couplings (10 atoms, 196 k-points, spin-polarised): 3.0 min on 16 vCPUs (Intel Xeon).", "UppASD, classical Heisenberg Monte Carlo temperature scan with the model's ground state and spin waves (2 spins and 164 couplings per cell, supercells of some thousands of spins): 38 s on 16 vCPUs (AMD EPYC).", "Together these used 59 vCPU-minutes."]}}